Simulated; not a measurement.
{"formula": "Li3NdHo2Te6", "space_group": "C2/m", "property": "effective masses", "method": {"name": "r²SCAN+rVV10 without spin–orbit coupling or phonons, as the bare bands' conductivity masses, averaged over each edge's carriers at 300 K", "program": "Our DFT code and BoltzTraP2 26.3.1", "known_error": "We have no test with 4f electrons in the core, and in our tests against HSE06 with spin–orbit coupling, r²SCAN's mean masses were 8% off for the electrons of 12 semiconductors and 13% off for the holes of nine, which were mostly too light."}, "notes": ["A carrier's mass is the harmonic mean over directions.", "The distance to the next band is the least at one k-point, among the states within 0.1 eV of the edge.", "Spin–orbit coupling on its heavy atoms can change the masses markedly.", "Real 4f levels, which are left out, can lie within the gap, and then take the place of a band edge.", "Coordinates of k are in the reciprocal axes of the conventional cell.", "The remaining notes are on the crystal's structure and ground state.", "Nd and Ho are calculated as trivalent, with their 4f electrons held in the core, so those moments and levels are left out. Their PAW files are pslibrary's, regenerated with an added f projector that was set by agreement with VASP.", "Without spin–orbit coupling, a narrow gap in r²SCAN+rVV10 of a compound of Sb, Te, Hg or Tl can be too wide as well as too narrow.", "With spin–orbit coupling a gap in r²SCAN+rVV10 is usually too narrow, so it needn't be nearer the real one than the gap without.", "The ground state's values with spin–orbit coupling are our DFT code's without it, plus the changes that VASP finds in r²SCAN, since our DFT code can't add it with our PAW files that hold 4f electrons in the core."], "caution": "The crystal's structure or ground state is in some doubt; see the notes after the results.", "structure": {"cell": {"a": 7.527, "b": 13.04, "c": 7.457, "beta": 109.63}, "sites": [["Li", "2a", 0, 0, 0], ["Li", "4g", 0, 0.3348, 0], ["Nd", "2d", 0, 0.5, 0.5], ["Ho", "4h", 0, 0.1668, 0.5], ["Te", "4i", 0.2431, 0, 0.7571], ["Te", "8j", 0.2436, 0.1712, 0.244]], "relaxed_in": "r²SCAN+rVV10", "starting_structure": "a calculated one from the Alexandria database"}, "values": {"electron_mass_mₑ": 0.39, "electron_masses_by_direction_mₑ": {"along a": 0.36, "along b": 0.37, "normal to the ab plane": 0.47}, "electron_density_of_states_mass_mₑ": 1.1, "effective_density_of_conduction_states_at_300_K_per_cm3": 2.7e+19, "conduction_bottom_at": "zone-boundary point k = (0.5, 0.5, −0.5)", "distance_to_the_next_conduction_band_eV": 0.38, "hole_mass_mₑ": 0.55, "hole_masses_by_direction_mₑ": {"normal to the ab plane": 0.26, "along b": 1.3, "along a": 1.3}, "hole_density_of_states_mass_mₑ": 1.4, "effective_density_of_valence_states_at_300_K_per_cm3": 4e+19, "valence_top_at": "Γ", "distance_to_the_next_valence_band_eV": 0.0}, "ground_state": {"method": "r²SCAN+rVV10", "program": "our DFT code", "energy_above_hull_meV_per_atom": 3, "magnetic_order_without_4f_moments": "none"}, "notes_on_the_results": {"notes": ["The remaining notes are on the crystal's structure and ground state.", "The ground state's band edges weren't searched for again with spin–orbit coupling, so its gap with that may be too wide."]}, "run_times": {"this_property": ["Our DFT code, r²SCAN+rVV10 single point with band energies, 6 runs (12 atoms, 3×3×3 k-mesh): from 10 s (bands at 55 k-points) to 26 s (bands at 260 k-points) on 16 vCPUs, summing to 2.0 min.", "BoltzTraP2, band interpolation and Boltzmann transport (12 atoms, 5 bands, 660 irreducible k-points): 23 s on 4 vCPUs (AMD EPYC).", "Together these used 34 vCPU-minutes."]}}